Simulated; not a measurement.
{"series": "one dangling bond's passivants (at H186, a dangling bond on C, backed by three Si) in a stack of SiO₂ on the polar faces of 4H-SiC (model 3), by the passivant", "what_changes": "the passivant", "about": "These values are gathered from the members' own records, and the series may have further members that aren't given here. A pair of members is compared in the methods that have both. The methods disagree on it if two put it in opposite orders, each by more than any stated margin, and it's otherwise too close to tell if one is within that margin. Signs are counted likewise. A percentage is null where the mean size is within the margin. Agreement between methods doesn't show that they're right.", "quantities": [{"quantity": "the binding energy against the free atoms or radicals, in eV, with the Fermi level at mid-gap in 4H-SiC", "methods_and_checks": ["Plane-wave PAW DFT, with waves that fade out about a cutoff of 510 eV and end at 561, the one k-point (¼, ¼, ¼) and 0.01 eV of Gaussian smearing. The meta-GGA r²SCAN and the screened hybrid HSE06 each relaxed all the atoms, at a fixed lattice. The learned potential PET-MAD proposed the forms. Each defect is in its lowest held charge, and a group such as OH is whole unless a note says otherwise. A layer's band edges are calculated apart, in the same functional on a k-mesh, and lined up by the potential at its inner atoms. They are the bulk material's, and lack a thin layer's confinement, though a monolayer's are those of the lone sheet. A crystal's have r²SCAN's shift from spin–orbit coupling, which nothing else has, and a glass's lie in the tails of its bands. Against 10 measured activation energies of H₂'s reaction with dangling bonds and of the H's loss, with zero-point terms, HSE06 was 0.35 eV off on average (16% of their size). That missed our marks, but beat predicting no change between like cases. The others' mean misses were: HISS 0.36 eV (17%), r²SCAN 0.39 eV (18%). At the Si and Ge of a channel, its barriers counted from H₂ in the gas were on average 0.33 eV too low (21%), and its energies to free an H atom 0.48 eV too high (18%). Some of the measured barriers count from H₂ dissolved in the oxide, which could move that first error by 0.1 eV (6%) either way. Those are all in Si, SiGe, SiC or SiO₂, and no other material's, passivant's or step's energy was checked. r²SCAN's anharmonic X–H stretches were on average 2.6% from 12 measured ones, some of them on free surfaces. That failed our check, as it did no better between like cases than predicting no change. Against 10 measured levels of dangling bonds at Si and SiC under SiO₂, HSE06 was 0.58 eV off on average (28% of the gap). That failed our check, as it did no better between like cases than predicting no change. On Si its +1/0 levels were on average 0.31 eV too low (28%), and its 0/−1 levels 0.13 eV too high (12%). On SiC those of a C adatom over a second-layer C, which may not be the measured centre, were 2.01 eV too high (62%). On the hollow site, which was tried afterwards, its +1/0 level was 0.43 eV too low (13%), and its 0/−1 level 0.92 eV too high (28%). Against 46 measured levels of main-group defects in bulk crystals, placed in the middle of such stacks' channels, HSE06 gave a value for 43, and was 0.13 eV off on average (7% of the gap). That missed our marks, but beat predicting no change between like cases. Against 24 measured levels of transition metals placed likewise, HSE06 was 0.18 eV off on average (13% of the gap). That passed our check. Against 9 measured levels in insulators, which are less surely assigned, HSE06 gave a value for 7, and was 0.54 eV off on average (8% of the insulator's calculated gap), mostly too low. That missed our marks, but beat predicting no change between like cases. Against 36 measured valence offsets at insulators, HSE06 was 0.73 eV off on average (36% of their size), mostly too low. That missed our marks, but beat predicting no change between like cases. HSE06's isotropic hyperfine couplings were a median of 22% from 9 measured ones. That missed our marks, but beat predicting no change between like cases. For SiO₂ on the polar faces of 4H-SiC (model 3), the HSE06 barrier for holes from 4H-SiC into amorphous SiO₂, at its (0001) face, is 0.30 eV (11%) under the median of 4 laboratories' measurements, which span 1.1 eV. For SiO₂ on the polar faces of 4H-SiC (model 3), the HSE06 barrier for electrons from the valence edge of 4H-SiC into amorphous SiO₂, at its (0001) face, is 1.05 eV (18%) under one laboratory's measurement."], "members": [{"member": "F", "note": "The stack was built round an H atom at this site, so a larger passivant may have less room than one that was there as the insulator grew.", "HSE06": 3.56, "HISS": 3.55, "r²SCAN": 3.65}, {"member": "H", "HSE06": 4.37, "HISS": 4.4, "r²SCAN": 4.32}], "agreement": {"margin": 0.05, "all methods": {"on_each_member's_sign": {"agree": 2, "disagree": 0}, "on_each_pair's_order": {"agree": 1, "disagree": 0}}, "HISS against HSE06": {"on_each_member's_sign": {"agree": 2, "disagree": 0}, "on_each_pair's_order": {"agree": 1, "disagree": 0}, "mean_difference": 0.01, "mean_absolute_difference_as_percent_of_the_mean_size": 0.5, "mean_absolute_difference_in_changes_between_members_as_percent_of_their_mean_size": 4.9}, "r²SCAN against HSE06": {"on_each_member's_sign": {"agree": 2, "disagree": 0}, "on_each_pair's_order": {"agree": 1, "disagree": 0}, "mean_difference": 0.02, "mean_absolute_difference_as_percent_of_the_mean_size": 1.8, "mean_absolute_difference_in_changes_between_members_as_percent_of_their_mean_size": 17.3}}}, {"quantity": "the energy that passivation takes up, in eV, with atoms exchanged with their elements and the Fermi level at mid-gap in 4H-SiC", "methods_and_checks": ["Plane-wave PAW DFT, with waves that fade out about a cutoff of 510 eV and end at 561, the one k-point (¼, ¼, ¼) and 0.01 eV of Gaussian smearing. The meta-GGA r²SCAN and the screened hybrid HSE06 each relaxed all the atoms, at a fixed lattice. The learned potential PET-MAD proposed the forms. Each defect is in its lowest held charge, and a group such as OH is whole unless a note says otherwise. A layer's band edges are calculated apart, in the same functional on a k-mesh, and lined up by the potential at its inner atoms. They are the bulk material's, and lack a thin layer's confinement, though a monolayer's are those of the lone sheet. A crystal's have r²SCAN's shift from spin–orbit coupling, which nothing else has, and a glass's lie in the tails of its bands. Against 10 measured activation energies of H₂'s reaction with dangling bonds and of the H's loss, with zero-point terms, HSE06 was 0.35 eV off on average (16% of their size). That missed our marks, but beat predicting no change between like cases. The others' mean misses were: HISS 0.36 eV (17%), r²SCAN 0.39 eV (18%). At the Si and Ge of a channel, its barriers counted from H₂ in the gas were on average 0.33 eV too low (21%), and its energies to free an H atom 0.48 eV too high (18%). Some of the measured barriers count from H₂ dissolved in the oxide, which could move that first error by 0.1 eV (6%) either way. Those are all in Si, SiGe, SiC or SiO₂, and no other material's, passivant's or step's energy was checked. r²SCAN's anharmonic X–H stretches were on average 2.6% from 12 measured ones, some of them on free surfaces. That failed our check, as it did no better between like cases than predicting no change. Against 10 measured levels of dangling bonds at Si and SiC under SiO₂, HSE06 was 0.58 eV off on average (28% of the gap). That failed our check, as it did no better between like cases than predicting no change. On Si its +1/0 levels were on average 0.31 eV too low (28%), and its 0/−1 levels 0.13 eV too high (12%). On SiC those of a C adatom over a second-layer C, which may not be the measured centre, were 2.01 eV too high (62%). On the hollow site, which was tried afterwards, its +1/0 level was 0.43 eV too low (13%), and its 0/−1 level 0.92 eV too high (28%). Against 46 measured levels of main-group defects in bulk crystals, placed in the middle of such stacks' channels, HSE06 gave a value for 43, and was 0.13 eV off on average (7% of the gap). That missed our marks, but beat predicting no change between like cases. Against 24 measured levels of transition metals placed likewise, HSE06 was 0.18 eV off on average (13% of the gap). That passed our check. Against 9 measured levels in insulators, which are less surely assigned, HSE06 gave a value for 7, and was 0.54 eV off on average (8% of the insulator's calculated gap), mostly too low. That missed our marks, but beat predicting no change between like cases. Against 36 measured valence offsets at insulators, HSE06 was 0.73 eV off on average (36% of their size), mostly too low. That missed our marks, but beat predicting no change between like cases. HSE06's isotropic hyperfine couplings were a median of 22% from 9 measured ones. That missed our marks, but beat predicting no change between like cases. For SiO₂ on the polar faces of 4H-SiC (model 3), the HSE06 barrier for holes from 4H-SiC into amorphous SiO₂, at its (0001) face, is 0.30 eV (11%) under the median of 4 laboratories' measurements, which span 1.1 eV. For SiO₂ on the polar faces of 4H-SiC (model 3), the HSE06 barrier for electrons from the valence edge of 4H-SiC into amorphous SiO₂, at its (0001) face, is 1.05 eV (18%) under one laboratory's measurement."], "members": [{"member": "F", "note": "The stack was built round an H atom at this site, so a larger passivant may have less room than one that was there as the insulator grew.", "HSE06": -2.78, "HISS": -2.91, "r²SCAN": -2.8}, {"member": "H", "HSE06": -2.1, "HISS": -2.13, "r²SCAN": -1.99}], "agreement": {"margin": 0.05, "all methods": {"on_each_member's_sign": {"agree": 2, "disagree": 0}, "on_each_pair's_order": {"agree": 1, "disagree": 0}}, "HISS against HSE06": {"on_each_member's_sign": {"agree": 2, "disagree": 0}, "on_each_pair's_order": {"agree": 1, "disagree": 0}, "mean_difference": -0.08, "mean_absolute_difference_as_percent_of_the_mean_size": 3.3, "mean_absolute_difference_in_changes_between_members_as_percent_of_their_mean_size": 14.7}, "r²SCAN against HSE06": {"on_each_member's_sign": {"agree": 2, "disagree": 0}, "on_each_pair's_order": {"agree": 1, "disagree": 0}, "mean_difference": 0.045, "mean_absolute_difference_as_percent_of_the_mean_size": 2.7, "mean_absolute_difference_in_changes_between_members_as_percent_of_their_mean_size": 19.1}}}]}